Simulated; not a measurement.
{"material": "amorphous Si₆₅Al₃₀B₅ oxynitride with 56% N", "family": "silicate glasses and oxynitrides", "design": {"base": "Si", "second": "B", "second_percent": 5, "third": "Al", "third_percent": 30, "fourth": null, "fourth_percent": 0, "nitrogen": 56}, "nominal_atomic_percent": {"Al": 12.37, "B": 2.06, "N": 32.91, "O": 25.86, "Si": 26.8}, "method": "One cell of this glass, which learned potentials quenched from the melt and DFT then relaxed. One cell's values scatter about the glass's. Springs kept the hot anions from pairing. So fast a quench leaves more disorder than a real glass has, and the composition may really crystallise or unmix. VASP then calculated the cells in r²SCAN+rVV10 at one k-point, without spin. A cell counts as relaxed if no force is over 0.15 eV/Å. A learned potential proposes how the ions follow a strain or a field, and directions in which it slides are pinned. That can leave one cell's modulus a fifth too high. The moduli are Voigt's averages, an upper bound. Neighbours are counted within 1.32 times the cation's usual distance to its three nearest anions, and their means are over the cations. The mean bond length averages each kind of bond's median. The formation energy is from the elements' crystals and molecules, whose runs had their own cutoff and k-meshes, with no correction. The electrons' responses are plain r²SCAN's. The spectrum is of independent electrons on a finer mesh, with the empty bands raised by HSE06's shift. Tauc's line is fitted where α is 30,000 to 200,000 per cm, and no gap is given where it ends well below the cells' lowest transitions. The index is at 633 nm, from ε∞ in a finite field, with that spectrum's dispersion.", "check_against_measurements": {"summary": "Against measurements on dense films and bulk glasses of oxides and oxynitrides, this method's mean error, and its root-mean-square error in a change, were: density 1% low and 5% (45 cases); Young's modulus 18% low and 21% (29 cases); index 1% high and 3% (34 cases); dielectric constant κ 3% low and 37% (76 cases); Tauc gap 13% low and 23% (31 cases, and 1 with no value). Over amorphous materials of all sorts, they were 1% high and 2% for 50 bond lengths, and 1% high and 13% for 53 coordination numbers. No formation energy or thermal conductivity was compared.", "properties": {"density": {"bar": "met", "least_change_taken_as_resolved": "12%"}, "Young's modulus": {"bar": "missed, with an error in a change of 21% (23% among films), against a bar of 11% and 64% for predicting no change", "least_change_taken_as_resolved": "26%"}, "refractive index": {"bar": "missed, with an error in a change of 4.1% among films, against a bar of 3.5% and 19% for predicting no change", "least_change_taken_as_resolved": "7%"}, "dielectric constant κ": {"bar": "missed, with an error in a change of 37% (45% among films), against a bar of 15% and 90% for predicting no change", "least_change_taken_as_resolved": "45%"}, "Tauc gap": {"bar": "missed, with an error in a change of 23%, against a bar of 9% and 39% for predicting no change", "least_change_taken_as_resolved": "26%"}, "mean bond length": {"bar": "missed, with an error in a change of 2.7% among films, against a bar of 2% and 22% for predicting no change", "least_change_taken_as_resolved": "4%"}, "mean coordination number": {"bar": "missed, with an error in a change of 13% (15% among films), against a bar of 10% and 69% for predicting no change", "least_change_taken_as_resolved": "17%"}}}, "atoms_in_the_cell": {"Al": 12, "B": 2, "N": 32, "O": 25, "Si": 26}, "density_g_per_cm3": 2.939, "youngs_modulus_gpa": 195.61, "mean_coordination": 4.0, "mean_bond_length_angstrom": 1.736, "formation_energy_ev_per_atom": -1.901, "bulk_modulus_gpa": 134.78, "shear_modulus_gpa": 77.739, "failures": [], "structure_from_the_learned_potential": {"cubic_cell_side_angstrom": 10.293, "positions_angstrom": {"Al": [[7.85, 1.361, 0.266], [3.723, 6.13, 6.739], [2.937, 9.032, 8.169], [3.264, 4.65, 3.955], [0.179, 1.238, 4.11], [0.091, 9.014, 8.805], [7.959, 9.973, 3.19], [5.31, 3.022, 9.803], [3.808, 5.583, 0.952], [7.873, 9.137, 10.145], [2.293, 3.149, 0.343], [8.534, 7.553, 6.616]], "B": [[0.533, 6.744, 5.705], [8.234, 1.002, 7.879]], "N": [[6.218, 8.397, 9.602], [3.665, 9.769, 9.696], [4.552, 1.343, 3.097], [6.787, 8.246, 6.657], [4.792, 0.089, 6.469], [1.677, 6.732, 6.356], [9.788, 6.147, 2.431], [9.705, 8.922, 7.081], [9.13, 2.839, 4.792], [6.665, 4.403, 4.039], [6.248, 9.818, 4.384], [3.557, 8.806, 4.148], [8.548, 3.734, 2.185], [1.794, 7.797, 9.013], [7.774, 0.559, 6.534], [1.429, 2.941, 9.072], [0.91, 0.265, 9.468], [5.337, 9.462, 1.812], [2.025, 6.08, 0.984], [5.428, 2.41, 5.549], [7.095, 1.581, 3.269], [2.719, 5.118, 8.01], [9.276, 8.019, 9.886], [6.133, 1.869, 0.606], [2.585, 1.558, 1.168], [8.043, 0.345, 9.097], [4.331, 5.055, 5.389], [7.786, 6.434, 8.151], [9.269, 2.078, 7.846], [9.555, 6.822, 5.207], [2.085, 9.029, 1.422], [1.849, 0.522, 3.674]], "O": [[9.279, 10.169, 4.415], [6.727, 4.344, 6.728], [0.27, 1.121, 5.966], [5.345, 6.232, 7.939], [1.817, 5.527, 3.599], [8.824, 5.296, 0.096], [9.452, 2.309, 0.141], [4.045, 7.336, 0.436], [2.679, 3.096, 3.483], [0.784, 3.688, 6.566], [8.348, 8.239, 3.128], [5.069, 2.196, 8.314], [0.898, 3.878, 1.503], [10.057, 1.552, 2.452], [5.726, 7.238, 3.646], [6.98, 5.929, 1.852], [3.032, 2.484, 6.838], [4.481, 5.261, 2.569], [3.889, 3.965, 0.234], [0.811, 8.218, 3.61], [6.424, 4.316, 9.436], [3.94, 7.97, 6.915], [2.291, 9.758, 6.693], [7.969, 10.193, 1.357], [0.005, 5.888, 8.404]], "Si": [[9.648, 7.439, 3.565], [9.356, 10.215, 6.082], [2.059, 3.568, 7.617], [2.881, 1.62, 2.885], [7.895, 3.151, 3.667], [5.729, 4.099, 5.453], [3.564, 9.259, 5.845], [9.869, 2.871, 1.637], [2.29, 7.64, 0.417], [5.16, 8.758, 3.445], [5.996, 5.72, 3.128], [6.369, 7.579, 8.14], [9.087, 6.47, 9.322], [6.621, 5.126, 8.105], [1.04, 5.483, 2.206], [6.444, 9.811, 6.159], [9.851, 2.657, 6.295], [4.873, 8.851, 0.231], [2.039, 9.202, 3.2], [8.48, 5.353, 1.662], [4.51, 1.793, 6.886], [2.273, 0.122, 0.306], [1.51, 6.33, 8.031], [5.709, 0.978, 1.91], [0.168, 1.806, 9.104], [5.738, 1.309, 4.303]]}}, "structure_relaxed_by_dft": {"cubic_cell_side_angstrom": 10.282, "positions_angstrom": {"Al": [[7.838, 1.368, 0.272], [3.721, 6.124, 6.733], [2.927, 9.021, 8.164], [3.253, 4.657, 3.954], [0.173, 1.247, 4.104], [0.096, 8.989, 8.793], [7.949, 9.966, 3.191], [5.305, 3.021, 9.797], [3.816, 5.58, 0.942], [7.868, 9.134, 10.134], [2.292, 3.151, 0.344], [8.535, 7.521, 6.607]], "B": [[0.557, 6.716, 5.677], [8.213, 1.015, 7.875]], "N": [[6.216, 8.39, 9.587], [3.654, 9.752, 9.687], [4.545, 1.351, 3.097], [6.789, 8.226, 6.639], [4.797, 0.09, 6.451], [1.694, 6.722, 6.342], [9.767, 6.144, 2.421], [9.71, 8.893, 7.064], [9.146, 2.834, 4.769], [6.665, 4.402, 4.037], [6.248, 9.803, 4.378], [3.552, 8.804, 4.14], [8.528, 3.726, 2.17], [1.784, 7.781, 9.002], [7.774, 0.554, 6.526], [1.425, 2.935, 9.063], [0.898, 0.258, 9.459], [5.323, 9.458, 1.809], [2.026, 6.073, 0.99], [5.427, 2.413, 5.552], [7.085, 1.581, 3.27], [2.722, 5.111, 8.011], [9.267, 8.008, 9.881], [6.132, 1.886, 0.619], [2.578, 1.558, 1.166], [8.034, 0.355, 9.091], [4.333, 5.062, 5.377], [7.777, 6.426, 8.142], [9.25, 2.093, 7.833], [9.551, 6.777, 5.204], [2.075, 9.022, 1.427], [1.842, 0.527, 3.673]], "O": [[9.27, 10.16, 4.413], [6.722, 4.341, 6.724], [0.276, 1.122, 5.965], [5.333, 6.218, 7.938], [1.797, 5.531, 3.61], [8.831, 5.278, 0.086], [9.443, 2.302, 0.137], [4.041, 7.331, 0.436], [2.668, 3.109, 3.466], [0.792, 3.688, 6.555], [8.331, 8.23, 3.145], [5.071, 2.196, 8.309], [0.898, 3.873, 1.502], [10.029, 1.545, 2.448], [5.716, 7.23, 3.634], [6.958, 5.914, 1.832], [3.031, 2.476, 6.834], [4.467, 5.255, 2.567], [3.886, 3.962, 0.232], [0.807, 8.205, 3.621], [6.424, 4.312, 9.437], [3.944, 7.962, 6.924], [2.291, 9.752, 6.69], [7.953, 10.184, 1.36], [0.001, 5.884, 8.373]], "Si": [[9.631, 7.422, 3.574], [9.363, 10.196, 6.08], [2.063, 3.565, 7.614], [2.875, 1.624, 2.883], [7.892, 3.144, 3.66], [5.724, 4.098, 5.449], [3.561, 9.25, 5.836], [9.855, 2.868, 1.633], [2.278, 7.634, 0.421], [5.158, 8.754, 3.438], [5.986, 5.71, 3.124], [6.351, 7.572, 8.122], [9.078, 6.463, 9.309], [6.621, 5.12, 8.103], [1.032, 5.48, 2.209], [6.446, 9.793, 6.147], [9.847, 2.659, 6.287], [4.874, 8.846, 0.229], [2.03, 9.196, 3.202], [8.463, 5.344, 1.649], [4.511, 1.784, 6.88], [2.266, 0.126, 0.304], [1.511, 6.317, 8.012], [5.709, 0.986, 1.916], [0.164, 1.802, 9.088], [5.726, 1.308, 4.309]]}}, "run_times": ["melt and quench on the learned potential PET-MAD-S 1.6 (with VASP's single points, to correct its pressure), 6 runs (97 atoms): 6,031 to 6,900 s each on 4 vCPUs (AMD EPYC).", "r²SCAN+rVV10 relaxation in VASP, 6 runs (97 atoms): 183 to 327 s each on 16 vCPUs (AMD EPYC, Intel Xeon).", "r²SCAN response to a field in VASP, 4 runs (97 atoms): 406 to 1,030 s each on 16 vCPUs (AMD EPYC, Intel Xeon).", "r²SCAN+rVV10 force constants in VASP, 4 runs (97 atoms): 385 to 443 s each on 16 vCPUs (AMD EPYC, Intel Xeon).", "r²SCAN+rVV10 elastic constants in VASP, 6 runs (97 atoms): 520 to 771 s each on 16 vCPUs (AMD EPYC, Intel Xeon).", "HSE06 levels in VASP, 4 runs (97 atoms): 90 to 120 s each on 16 vCPUs (AMD EPYC, Intel Xeon).", "r²SCAN optical spectrum in VASP, 4 runs (97 atoms): 283 to 428 s each on 16 vCPUs (AMD EPYC, Intel Xeon)."]}